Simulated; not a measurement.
{"formula": "Be2SiO4", "space_group": "R-3", "property": "relaxed structure and ground state", "method": {"name": "PBEsol", "program": "VASP 6.6.1", "in_general": "The crystal is relaxed with density functional theory in VASP, a plane-wave PAW code, using PBEsol, a GGA functional, with spin. DFT starts from a learned potential's guess (PET-MAD or PET-OMat) where that lies near the starting structure, and from the starting structure too where the guess goes far. A few collinear magnetic orders are tried wherever a moment survives, and the relaxation keeps the starting symmetry unless such an order lowers it. All this is at 0 K, for perfectly ordered crystals, without zero-point energy, spin–orbit coupling, a Hubbard U or long-range dispersion forces. VASP gives the energies, forces and stresses, and our own optimiser moves the atoms and the cell, with the stress corrected for the finite cutoff."}, "values": {"volume_Å3_per_atom": 8.88, "density_g_per_cm3": 2.94, "formation_energy_eV_per_atom": -2.839, "band_gap_eV": 5.81, "least_direct_gap_eV": 5.86, "magnetic_order": "none"}, "structure": {"cell": {"a": 12.504, "c": 8.26}, "sites": [["Be", "18f", 0.0161, 0.2102, 0.4156], ["Be", "18f", 0.0178, 0.212, 0.0844], ["Si", "18f", 0.0164, 0.2119, 0.75], ["O", "18f", 0.0004, 0.6676, 0.5834], ["O", "18f", 0.0872, 0.2089, 0.5842], ["O", "18f", 0.0881, 0.2094, 0.2498], ["O", "18f", 0.0884, 0.2102, 0.9157]], "relaxed_in": "PBEsol", "starting_structure": "a measured one from the Crystallography Open Database", "before_relaxation": {"space_group": "R-3", "cell": {"a": 12.472, "c": 8.251}, "sites": [["Be", "18f", 0.0159, 0.2102, 0.4156], ["Be", "18f", 0.0178, 0.2119, 0.0846], ["Si", "18f", 0.016, 0.2116, 0.7499], ["O", "18f", 0.0001, 0.6672, 0.5834], ["O", "18f", 0.0866, 0.2089, 0.5849], ["O", "18f", 0.0885, 0.2097, 0.2497], ["O", "18f", 0.0878, 0.2101, 0.915]]}}, "measured": ["Measured at an unlisted temperature: a = 12.472 Å and c = 8.251 Å (Downs and Gibbs, American Mineralogist 72, 769, 1987; COD 9001088). The relaxed volume is 0.6% larger. In the measured cell, the relaxed fractional coordinates put every atom within 0.01 Å of its measured place."], "notes_on_the_results": {"notes": ["Relaxed Be₂SiO₄: space group R-3, 42 atoms in the primitive cell, 8.88 Å³ per atom, 2.94 g/cm³", "Neighbours: Be1 and Be2 have 4 O at 1.63 to 1.66 Å [BeO₄ tetrahedron, angles 108 to 114°]. Si has 4 O at 1.64 Å [SiO₄ tetrahedron]. O1, O2, O3 and O4 have 1 Si at 1.64 Å and 2 Be at 1.63 to 1.66 Å. The shortest Be–Be distance is 2.74 Å, Be–Si 2.76 Å and Si–Si 3.72 Å.", "Formation energy: −2.839 eV per atom, from hcp Be (space group P6_3/mmc), Si (space group Fd-3m) and O₂ molecules.", "Magnetism: no moments survive from a start with parallel spins.", "Band gap (PBEsol): 5.81 eV, indirect, from a point near k = (0, 0, 0.39) to Γ. At their nearest, the two edges' k-points lie 0.29 Å⁻¹ apart. The least direct gap is 5.86 eV, at Γ. Here k is in the reciprocal axes of the conventional cell."]}, "run_times": {"this_calculation": ["The learned potential PET-MAD, first guess at the structure, which DFT may not use (42 atoms): 22 s on 4 vCPUs (AMD EPYC).", "VASP, PBEsol single point, 2 runs (42 atoms): 59 s (3×3×3 k-mesh, spin-polarised, light settings) and 99 s (4×4×4 k-mesh) on 32 vCPUs.", "The learned potential PET-OMat, finite-difference Hessian to precondition DFT's relaxation (42 atoms): 11 s on 4 vCPUs (AMD EPYC).", "VASP, PBEsol relaxation (42 atoms, 3×3×3 k-mesh, 3 steps): 1.9 min on 32 vCPUs (AMD EPYC).", "VASP, PBEsol single point with band energies (42 atoms, 3×3×3 k-mesh, bands at 68 k-points): 6.1 min on 32 vCPUs (AMD EPYC).", "Together these used 5.7 vCPU-hours."]}}